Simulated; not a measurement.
{"formula": "BaHf(BO3)2", "space_group": "R-3", "property": "effective masses", "method": {"name": "r²SCAN without spin–orbit coupling or phonons, as the bare bands' conductivity masses, averaged over each edge's carriers at 300 K", "program": "The DFT code and BoltzTraP2 26.3.1", "known_error": "We have no test on bands as narrow as its holes', whose masses depend strongly on the functional, and whose real carriers often hop as small polarons, while in our tests the electrons' masses of 12 semiconductors were 8% off HSE06's."}, "notes": ["A carrier's mass is the harmonic mean over directions.", "The distance to the next band is the least at one k-point, among the states within 0.1 eV of the edge.", "Coordinates of k are in the reciprocal axes of the conventional cell.", "The remaining notes are on the crystal's structure and ground state.", "The gap in r²SCAN is typically 20 to 30% too narrow, by our tests."], "values": {"electron_mass_mₑ": 1.2, "electron_masses_by_direction_mₑ": {"in the ab plane": 0.92, "along c": 2.8}, "electron_density_of_states_mass_mₑ": 1.4, "effective_density_of_conduction_states_at_300_K_per_cm3": 4.3e+19, "conduction_bottom_at": "zone-boundary point k = (0, 0, 1.5)", "distance_to_the_next_conduction_band_eV": 0.36, "hole_mass_mₑ": 3.4, "hole_masses_by_direction_mₑ": {"in the ab plane": 2.5, "along c": 12}, "hole_density_of_states_mass_mₑ": 4.0, "effective_density_of_valence_states_at_300_K_per_cm3": 2e+20, "valence_top_at": "zone-boundary point k = (0, 0, 1.5)", "distance_to_the_next_valence_band_eV": 0.01}, "structure": {"cell": {"a": 5.163, "c": 16.93}, "sites": [["Ba", "3a", 0, 0, 0], ["Hf", "3b", 0, 0, 0.5], ["B", "6c", 0, 0, 0.2377], ["O", "18f", 0.0333, 0.4618, 0.9061]], "relaxed_in": "r²SCAN", "starting_structure": "a calculated one from the Alexandria database"}, "ground_state": {"method": "r²SCAN", "program": "dft", "energy_above_hull_meV_per_atom": 0, "magnetic_order": "none"}, "run_times": {"this_property": ["r²SCAN single point with band energies, 2 runs (10 atoms, 81 k-points): 6 s (bands at 78 k-points) and 9 s (bands at 61 k-points) on 4 vCPUs (AMD EPYC).", "r²SCAN single point with band energies, 3 runs (10 atoms, 81 k-points): from 8 s (bands at 211 k-points) to 10 s (bands at 320 k-points) on 16 vCPUs (AMD EPYC), summing to 28 s.", "BoltzTraP2, band interpolation and Boltzmann transport (10 atoms, 4 bands, 330 irreducible k-points): 7 s on 4 vCPUs (AMD EPYC).", "Together these used 8.9 vCPU-minutes."]}}